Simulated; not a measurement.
{"formula": "Tl4SiS4", "space_group": "Cc", "property": "lattice thermal conductivity", "of": {"temperature_K": 600}, "method": {"name": "the phonons' Boltzmann equation with three-phonon, four-phonon and isotope scattering, and wave-like tunnelling between branches, on forces from r²SCAN+rVV10", "program": "The DFT code, phono3py 4.13 and FourPhonon 1.3, with our own scripts for the force constants", "known_error": "In our tests near 300 K, some in PBEsol, crystals that were too anharmonic for this method or had imaginary modes came out at 0.3 to 4 times the measured value."}, "notes": ["The crystal is taken as perfectly ordered, and any mixing of its elements on one kind of site, as in a solid solution, would usually lower the conductivity, and greatly if their masses differ widely.", "An element's sites are numbered in the order in which the structure lists them.", "Wavevectors q are in the reciprocal axes of the conventional cell.", "The vibrations are calculated without spin–orbit coupling, which can shift them with such heavy atoms.", "The remaining notes are on the crystal's structure and ground state.", "The gap in r²SCAN+rVV10 is typically 20 to 30% too narrow, by our tests.", "With spin–orbit coupling a gap in r²SCAN+rVV10 is usually too narrow, so it needn't be nearer the real one than the gap without."], "caution": "Some of these results are doubtful; see the notes after them.", "values": {"conductivity_W_per_m_K": null}, "structure": {"cell": {"a": 12.526, "b": 11.184, "c": 7.513, "beta": 112.79}, "sites": [["Tl", "4a", 0, -0.0022, 0], ["Tl", "4a", 0.0902, 0.2909, 0.4738], ["Tl", "4a", 0.1625, 0.374, 0.9953], ["Tl", "4a", 0.2967, 0.1133, 0.9042], ["Si", "4a", 0.3731, 0.2102, 0.4487], ["S", "4a", 0.2066, 0.1475, 0.2644], ["S", "4a", 0.3523, 0.3484, 0.6271], ["S", "4a", 0.456, 0.2779, 0.2709], ["S", "4a", 0.4693, 0.0641, 0.6211]], "relaxed_in": "r²SCAN+rVV10", "starting_structure": "a calculated one from the Materials Project"}, "ground_state": {"method": "r²SCAN+rVV10", "program": "dft", "energy_above_hull_meV_per_atom": 0, "magnetic_order": "none"}, "notes_on_the_results": {"notes": ["The conductivity isn't settled, since at 600 K the calculated widths of its phonons are on average 33.2% of their frequencies, counting none as over 100%, and we trust this perturbation theory only up to 8%. Without four-phonon scattering, whose calculated rates are unsure once they are so high, the mean width would be 15.3%. The fitted force constants give no imaginary phonon.", "The solution itself came to 0.23 W/(m K), as a mean over directions. That and the figures below may be far off, and count as no values. In our tests, crystals that were too anharmonic mostly came out at 0.4 to 0.9 times their measured conductivities, but CuI at 4 times. The force constants were fitted to the forces in 142 randomly displaced supercells, with Born charges found by perturbation theory with r²SCAN.", "By direction, the solution came to 0.24 W/(m K) along a, 0.25 along b and 0.20 along c.", "The heat capacity is 1.50 MJ/(m³ K). In displacements as large as classical thermal motion's, the cubic forces are 29% of the harmonic ones. The strongest bonds set that figure, which says little of a loosely held atom. Over all the modes, most of which carry little heat, the phonons' widths are on average 33.2% of their frequencies, and would be 15.3% without four-phonon scattering. Four-phonon collisions make 47% of the scattering of those that carry the heat.", "Half of the heat is carried by phonons below 28 cm⁻¹, and nine tenths below 208, in a spectrum that reaches 520 and whose widest gap runs from 258 to 385. Half is carried by free paths of over 0.20 nm, in modes that hold 3.1% of the heat capacity. Half is carried by phonons that are faster than 0.71 km/s, and half by those that live longer than 0.45 ps. These medians follow whichever modes still carry the heat, so more scattering can raise them.", "By frequency, in steps of 50 cm⁻¹ from zero, the shares of the heat are 64, 6, 11, 7, 5 and 2%, with 4% above 300. By branch, counted from the lowest at each wavevector, the first 6 carry 20, 15, 10, 2, 2 and 1%, and the other 48 together 50%.", "These are the 8 modes with the largest shares of the heat on this mesh of 350 wavevectors, each with its number of equivalent wavevectors, its frequency, speed and lifetime, and their joint share: branch 3 at q = (1/5, 0, −1/7), ×2, 15 cm⁻¹, 1.8 km/s, 2.0 ps, 3.2%; branch 2 at q = (1/5, 0, 0), ×2, 7 cm⁻¹, 1.2 km/s, 5.0 ps, 3.2%; branch 1 at q = (1/5, 0, 0), ×2, 6 cm⁻¹, 1.1 km/s, 5.0 ps, 2.8%; branch 1 at q = (0, 1/5, 0), ×2, 5 cm⁻¹, 0.82 km/s, 8.9 ps, 2.8%; branch 3 at q = (0, 0, 1/7), ×2, 15 cm⁻¹, 2.1 km/s, 1.2 ps, 2.6%; branch 1 at q = (1/5, 1/5, −1/7), ×4, 9 cm⁻¹, 1.1 km/s, 2.5 ps, 2.6%; branch 1 at q = (1/5, 1/5, 0), ×4, 8 cm⁻¹, 1.1 km/s, 2.5 ps, 2.4%; branch 2 at q = (1/5, 1/5, −1/7), ×4, 11 cm⁻¹, 1.0 km/s, 2.5 ps, 2.2%. The modes nearest Γ also stand for the longer waves that the mesh misses, so their shares, and those of the lowest frequencies, depend on the mesh. The four-phonon rates are sampled at random, so the lifetime and share of a mode that is scattered mostly that way can be far off.", "It would be 12% higher without four-phonon scattering, the same with one isotope of each element, and the same by relaxation times, which treat every collision as resisting the flow. Tunnelling between modes gives 92% of it, or 0.21 W/(m K), which is left out of the shares of the heat above. In grains of 100 nm, whose walls scatter every phonon, it is 0.23 W/(m K), or 100% as much. That includes 0.21 W/(m K) of tunnelling, which was calculated again with the walls' scattering added to the modes' widths. Of the heat in those grains, tunnelling aside, half is carried below 29 cm⁻¹ and nine tenths below 208, and the lowest three branches carry 45%. With tunnelling, the conductivity within such a grain is 0.24 W/(m K) along a, 0.25 along b and 0.20 along c. Tunnelling isn't calculated again for the mean values without four-phonon scattering and with one isotope of each element, but is held at 0.21 W/(m K).", "By the fitted force constants, the lowest optical mode at Γ is 20 cm⁻¹, with 88% of its kinetic energy on Tl (27% on Tl3 and 23% on Tl1) and 11% on S; and the lowest mode of the waves that double the cell, at the zone-boundary point q = (1, 0, 0), is 15 cm⁻¹, with 92% of its kinetic energy on Tl (37% on Tl4 and 33% on Tl3). Under 40 cm⁻¹ the fit can be off by tens of cm⁻¹, and can hide a weak instability. A mode can be low because its atoms are heavy, so these shares needn't show which atom is held most loosely.", "At 600 K its phonons are strongly damped. Heat then also shifts their frequencies, which is left out, and can change the value by a third or more.", "A separate calculation of its harmonic spectrum, by frozen waves, found no imaginary mode at its own wavevectors."]}, "run_times": {"this_property": ["Drawing of randomly displaced supercells: 3 s on 4 vCPUs (Intel Xeon).", "r²SCAN+rVV10 single point, 146 runs: from 7 s (54 atoms, 4 k-points) to 31 s (90 atoms, 2×2×2 k-mesh) on 16 vCPUs, summing to 37 min.", "r²SCAN DFPT permittivity and Born charges with their ground state (18 atoms, 36 k-points, further k-points of its own for the field's response): 52 s on 16 vCPUs (AMD EPYC).", "phono3py and FourPhonon, phonon Boltzmann transport with three-phonon scattering and randomly sampled four-phonon processes, after a fit of force constants to given forces (18 atoms, 350 three-phonon q-points): 11 min on 16 vCPUs (AMD EPYC).", "Together these used 13 vCPU-hours."]}}